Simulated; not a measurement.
{"formula": "Ca3In2", "space_group": "C2/c", "property": "Bader charges", "method": {"name": "r²SCAN, with Bader's analysis of the density", "program": "our DFT code", "known_error": "In our tests on over 100 crystals, our DFT code's and VASP's mean charges of an element differed by 0.01 e in the median, and by about 0.3 e at most, in perchlorates, where our DFT code's match a calculation with all the electrons."}, "notes": ["A Bader charge is not an oxidation state: in a salt it's usually smaller, and in an alloy it also counts how the atoms share the space.", "Our own script averages the atoms' charges, and gives any maximum of the density on a bond between two like atoms of a non-metal or metalloid to those atoms.", "Electrons between the atoms, as in an electride, count as an atom's unless the density has a maximum there."], "structure": {"cell": {"a": 8.875, "b": 8.55, "c": 8.754, "beta": 110.02}, "sites": [["Ca", "4e", 0, 0.1795, 0.25], ["Ca", "8f", 0.2012, 0.4546, 0.9735], ["In", "8f", 0.1016, 0.2098, 0.6519]], "relaxed_in": "r²SCAN", "starting_structure": "a calculated one from the Open Quantum Materials Database"}, "values": {"mean_charges_e": {"Ca": 1.29, "In": -1.93}, "mean_basin_volumes_Å3": {"Ca": 17.5, "In": 51.7}}, "ground_state": {"method": "r²SCAN", "program": "our DFT code", "energy_above_hull_meV_per_atom": 16, "magnetic_order": "none"}, "run_times": {"this_property": ["Our DFT code, r²SCAN single point with Bader charges (10 atoms, 300 k-points): 19 s on 16 vCPUs (AMD EPYC)."]}}